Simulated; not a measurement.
{"subject": "A step of wet etching: the Si–H bond of SiH(SiH₃)₂–H, attacked in water by ClO⁻, as an oxidant, with 3 further water molecules", "context": "The cluster is a free molecule that stands for one site of silicon, with no lattice to hold it. The etchant is met in alkaline hypochlorite. Clusters and etchants are crossed systematically, so this needn't be a workable etch, and one step's rate isn't a film's etch rate.", "cluster_smiles": "[SiH3][SiH:1]([SiH3])[H:2]", "etchant_smiles": "[O-:3][Cl:4]", "numbered_atoms": "1 is the centre, 2 leaves it, and 3 or an atom like it attacks, and parts from 4. Protons on N, O, S and halogens are free to move, so the names are of the starting forms.", "total_charge": -1, "method": {"search": "A learned potential (OrbMol-v2), with a correction for the solvent that we fitted to DFT, searched at random for the complexes, intermediates and saddles, with protons passing directly or by way of the other molecules. It kept only paths on which the named etchant breaks the named bond, though a water may bind the centre too, and which leave the cluster's other bonds whole. So an attack by another of the molecules, on another bond or on a capping group may be faster. Most of that search ran on a quicker network that we taught to copy the potential, which then refined the lowest. All structures are closed shells, so no path by way of radicals, or of the solid's own electrons and holes, was searched.", "structures_and_vibrations": "B3LYP-D4 in PySCF, in a C-PCM continuum of water with SMD's radii (but at least 2 Å for metals), then converged the lowest candidates, followed each saddle downhill to both its ends by relaxations in short steps, and gave the vibrations, by differences of its forces. Its basis is def2-SVP on H to F, and def2-TZVP on heavier atoms without the main groups' f functions, with diffuse functions on N, chalcogens and halogens. Every structure, vibration and energy here is from DFT or beyond. ", "energies": "Final energies are single points by PySCF, in the def2-TZVPD basis with density fitting, in SMD's continuum of water at 25 °C, with SMD18's radii for Br and I and at least 2 Å for each metal. Elements past Kr have def2's scalar-relativistic core potentials, and there is no other relativity, no spin–orbit coupling and no counterpoise correction. The second continuum is C-PCM, with 1.2 times the van der Waals radii (1.32 Å for H, and at least 2.4 Å for metals) and no surface tensions. The values in a vacuum are on the same structures. There most ions with two or more negative charges don't bind their last electrons, which only the basis holds in. CCSD(T) is a composite estimate of its basis limit in a vacuum, with ωB97M-V's solvation energy added: Hartree–Fock in quadruple zeta, MP2's correlation extrapolated from triple and quadruple zeta (both by PySCF), and Psi4's DLPNO-CCSD(T) less its local MP2 in triple zeta, with its normal cut-offs, but for a tight one on pairs and looser ones on triples. The bases are jun-cc-pV(n+d)Z for H, B to F and Al to Cl, cc-pwCVnZ for the d block, and aug-cc-pwCVnZ less its highest diffuse shell for the heavier p block, with core potentials from Cu on. The d block's outer cores and the heavier p block's d shells are correlated, and other cores are frozen. On 14 small reactions of ours, the local approximation was 0.014 eV (0.6% of their mean size) from canonical CCSD(T) on average, and at most 0.04 eV (3%), and bound every complex a little too weakly.", "charges_and_bond_orders": "Charges, Wiberg's bond orders (both in intrinsic atomic orbitals) and frontier levels are ωB97M-V's in SMD. Atoms are numbered by their lines in that point's own structure, and angles are in degrees.", "free_energies": "A free energy adds to each method's energy the zero-point and thermal terms of a rigid rotor and harmonic oscillator, with Grimme's free-rotor entropy for soft modes, at 1 mol/L. Each state is the lowest arrangement that was found for it, with no symmetry number or entropy of conformers, so values are for one bond. Changes of conformer and of hydrogen bonds, the moves of protons away from an intermediate's centre or within the reactants' and products' complexes, and a metal's uptake of water are all taken to be fast.", "barriers_and_rates": "The barrier is the largest rise in free energy along the path, from the separate reactants, their complex, or any intermediate that is reached before that rise's top. B3LYP-D4, with estimated thermal terms, judges which minima off the path are so reached. But where such a minimum seemed deep enough to raise the barrier, and its way in lay within about 30 kJ/mol of that top, ωB97M-V at 25 °C settles it for all methods. Every method's barrier is along the path that is lowest by ωB97M-V, which needn't be its own lowest. Rates are Eyring's, with no tunnelling or recrossing. The continuum is that of pure water at 25 °C at every temperature, which is a rough stand-in for a hot or concentrated bath, and its own entropy is counted in the energy. Bringing molecules together costs a gas's entropy here, so a barrier from the separate reactants probably grows too fast with temperature, by roughly 15 kJ/mol in 100 K, and these rates give no reliable activation energy."}, "known_errors": "These calculations missed their check against measurements, in every method. On 31 measured rates of molecules in water, ωB97M-V's barriers are 13 kJ/mol (17%) off on average, which is over a hundredfold in rate. It orders 49 of 53 clearly different pairs of molecules' rates rightly, but its differences are about as far off as the measured ones are large. Against 19 etch rates of Si, Ge and their compounds, each taken as one site's barrier, it's 27 kJ/mol (30%) off, and orders only 16 of 21 clear pairs rightly, so it doesn't predict selectivities. Its 22 activation energies are 30 kJ/mol (51%) too low on average. No molecule tested an oxidation, fluoride's attack on Si, or any bond of Si or Ge but Si–O, and nothing tested HfO₂, ZrO₂, a low-k film or any III–V compound but AlN. For Si–Si and Si–H bonds, ωB97M-V's barriers are 4 kJ/mol (5%) off on average against five etch rates of silicon, in baths with no oxidant. The products' complex is the lowest oxidised form that was found, which may lie further steps beyond the last saddle. The search sought only the transfer of the oxidant's O, and not of its Cl, which may be much faster. In our own tests, three new searches in place of the one, with an earlier and less thorough way of following them up, moved 102 barriers by 4 kJ/mol (6%) on average, 13 of them by over 10, and by at most 26. Converging and vibrating the structures again in a triple-zeta basis on every atom moved 21 smaller cases' barriers by 1.2 kJ/mol (1.4%) on average, and by at most 4. The forces leave out the grid's response. Adding it, on a finer grid, moved 34 structures' free energies by 0.3 kJ/mol on average (0.4% of a typical barrier), and by at most 3.", "separate_reactants": {"about": "The zero of every level is the cluster alone at 1 mol/L, and the etchant together with its waters at 1 mol/L, each in the continuum.", "cluster": {"centre": "Si2", "centre's_charge": 0.2, "centre's_neighbours": [{"atoms": "Si2–H7", "group": "H, which leaves", "length_ang": 1.489, "bond_order": 0.96, "charge": -0.11}, {"atoms": "Si2–Si1", "group": "SiH₃", "length_ang": 2.347, "bond_order": 1.01, "charge": 0.4, "angle_from_the_leaving_atom": 110}, {"atoms": "Si2–Si3", "group": "SiH₃", "length_ang": 2.348, "bond_order": 1.01, "charge": 0.4, "angle_from_the_leaving_atom": 110}, {"atoms": "Si2–H8", "group": "H", "length_ang": 1.489, "bond_order": 0.96, "charge": -0.11, "angle_from_the_leaving_atom": 108}], "highest_filled_eV": -9.796, "lowest_empty_eV": 1.121}, "etchant_with_its_waters": {"molecules": "OCl⁻ + 3 H₂O", "highest_filled_eV": -9.177, "imaginary_modes_counted_as_real_per_cm": ["35i"]}}, "mechanism": "oxidation in several steps", "lowest_path_found": [{"point": "the reactants' complex", "molecules": "Si₃H₈ + OCl⁻ + 3 H₂O", "free_energy_at_25_C_kJ_per_mol": {"ωB97M-V": 39.1, "PBE0-D3(BJ)": 42.8, "r²SCAN-D4": 39.4, "LC-ωPBE-D3(BJ)": 43.9, "CCSD(T)": 43.9, "ωB97M-V in C-PCM": 36.7}, "energy_without_thermal_terms_by_ωB97M-V_kJ_per_mol": -28.4, "centre": "Si2", "centre's_charge": 0.21, "centre's_neighbours": [{"atoms": "Si2–H4", "group": "H, which leaves", "length_ang": 1.485, "bond_order": 0.96, "charge": -0.12}, {"atoms": "Si2–Si1", "group": "SiH₃", "length_ang": 2.342, "bond_order": 1.0, "charge": 0.41, "angle_from_the_leaving_atom": 111}, {"atoms": "Si2–Si3", "group": "SiH₃", "length_ang": 2.342, "bond_order": 1.0, "charge": 0.41, "angle_from_the_leaving_atom": 111}, {"atoms": "Si2–H13", "group": "H", "length_ang": 1.498, "bond_order": 0.93, "charge": -0.14, "angle_from_the_leaving_atom": 105}]}, {"point": "saddle 1", "what": "Between the two ends of its descents, Si2–O5 forms.", "unstable_mode_per_cm": "52i", "that_mode_mostly_changes": ["Si2–O5"], "free_energy_at_25_C_kJ_per_mol": {"ωB97M-V": 46.9, "PBE0-D3(BJ)": 53.8, "r²SCAN-D4": 48.6, "LC-ωPBE-D3(BJ)": 56.7, "CCSD(T)": 52.9, "ωB97M-V in C-PCM": 47.1}, "energy_without_thermal_terms_by_ωB97M-V_kJ_per_mol": -18.4, "centre": "Si2", "centre's_charge": 0.3, "centre's_neighbours": [{"atoms": "Si2–H4", "group": "H, which leaves", "length_ang": 1.543, "bond_order": 0.81, "charge": -0.23}, {"atoms": "Si2–Si1", "group": "SiH₃", "length_ang": 2.342, "bond_order": 0.99, "charge": 0.38, "angle_from_the_leaving_atom": 94}, {"atoms": "Si2–Si3", "group": "SiH₃", "length_ang": 2.35, "bond_order": 0.97, "charge": 0.37, "angle_from_the_leaving_atom": 93}, {"atoms": "Si2–O5", "group": "O(Cl)", "length_ang": 2.178, "bond_order": 0.21, "charge": -0.73, "hydrogen_bonds_accepted": 2, "angle_from_the_leaving_atom": 176}, {"atoms": "Si2–H13", "group": "H", "length_ang": 1.488, "bond_order": 0.93, "charge": -0.14, "angle_from_the_leaving_atom": 97}]}, {"point": "intermediate 1", "what": "an adduct", "molecules": "Si₃H₈OCl⁻ + 3 H₂O", "free_energy_at_25_C_kJ_per_mol": {"ωB97M-V": 44.5, "PBE0-D3(BJ)": 50.8, "r²SCAN-D4": 44.6, "LC-ωPBE-D3(BJ)": 55.3, "CCSD(T)": 50.2, "ωB97M-V in C-PCM": 44.4}, "energy_without_thermal_terms_by_ωB97M-V_kJ_per_mol": -19.8, "centre": "Si2", "centre's_charge": 0.33, "centre's_neighbours": [{"atoms": "Si2–H4", "group": "H, which leaves", "length_ang": 1.556, "bond_order": 0.79, "charge": -0.25}, {"atoms": "Si2–Si1", "group": "SiH₃", "length_ang": 2.344, "bond_order": 0.98, "charge": 0.36, "angle_from_the_leaving_atom": 92}, {"atoms": "Si2–Si3", "group": "SiH₃", "length_ang": 2.354, "bond_order": 0.96, "charge": 0.36, "angle_from_the_leaving_atom": 90}, {"atoms": "Si2–O5", "group": "O(Cl)", "length_ang": 2.052, "bond_order": 0.26, "charge": -0.72, "hydrogen_bonds_accepted": 2, "angle_from_the_leaving_atom": 175}, {"atoms": "Si2–H13", "group": "H", "length_ang": 1.491, "bond_order": 0.92, "charge": -0.15, "angle_from_the_leaving_atom": 95}]}, {"point": "saddle 2", "what": "Between the two ends of its descents, H4–O5 forms, Si2–H4 breaks and O5–Cl6 breaks.", "unstable_mode_per_cm": "462i", "that_mode_mostly_changes": ["H4–O5", "O5–Cl6"], "free_energy_at_25_C_kJ_per_mol": {"ωB97M-V": 99.3, "PBE0-D3(BJ)": 79.1, "r²SCAN-D4": 51.4, "LC-ωPBE-D3(BJ)": 126.2, "CCSD(T)": 92.9, "ωB97M-V in C-PCM": 93.4}, "energy_without_thermal_terms_by_ωB97M-V_kJ_per_mol": 43.0, "centre": "Si2", "centre's_charge": 0.51, "centre's_neighbours": [{"atoms": "Si2–H4", "group": "H, which leaves", "length_ang": 1.57, "bond_order": 0.64, "charge": -0.11}, {"atoms": "Si2–Si1", "group": "SiH₃", "length_ang": 2.349, "bond_order": 0.96, "charge": 0.32, "angle_from_the_leaving_atom": 118}, {"atoms": "Si2–Si3", "group": "SiH₃", "length_ang": 2.42, "bond_order": 0.85, "charge": 0.28, "angle_from_the_leaving_atom": 86}, {"atoms": "Si2–O5", "group": "O(Cl)", "length_ang": 1.789, "bond_order": 0.46, "charge": -0.68, "hydrogen_bonds_accepted": 1, "angle_from_the_leaving_atom": 64}, {"atoms": "Si2–H13", "group": "H", "length_ang": 1.498, "bond_order": 0.88, "charge": -0.17, "angle_from_the_leaving_atom": 130}], "other_changing_bonds": [{"atoms": "H4–O5", "length_ang": 1.796, "bond_order": 0.17}, {"atoms": "O5–Cl6", "length_ang": 1.956, "bond_order": 0.73}]}, {"point": "the products' complex", "molecules": "Si₃H₈O + Cl⁻ + 3 H₂O", "free_energy_at_25_C_kJ_per_mol": {"ωB97M-V": -359.5, "PBE0-D3(BJ)": -355.6, "r²SCAN-D4": -357.3, "LC-ωPBE-D3(BJ)": -358.1, "CCSD(T)": -362.2, "ωB97M-V in C-PCM": -365.2}, "energy_without_thermal_terms_by_ωB97M-V_kJ_per_mol": -434.2, "centre": "Si2", "centre's_charge": 0.68, "centre's_neighbours": [{"atoms": "Si2–H4", "group": "H(O), which leaves", "length_ang": 4.524, "bond_order": 0, "charge": 0.37}, {"atoms": "Si2–Si1", "group": "SiH₃", "length_ang": 2.347, "bond_order": 0.98, "charge": 0.38}, {"atoms": "Si2–Si3", "group": "SiH₃", "length_ang": 2.353, "bond_order": 0.96, "charge": 0.35}, {"atoms": "Si2–O9", "group": "OH", "length_ang": 1.668, "bond_order": 0.74, "charge": -0.88, "hydrogen_bonds_accepted": 2}, {"atoms": "Si2–H13", "group": "H", "length_ang": 1.492, "bond_order": 0.9, "charge": -0.16}]}], "barrier": {"at_25_C_kJ_per_mol": {"ωB97M-V": 99.3, "PBE0-D3(BJ)": 79.1, "r²SCAN-D4": 51.4, "LC-ωPBE-D3(BJ)": 126.2, "CCSD(T)": 92.9, "ωB97M-V in C-PCM": 93.4}, "range_over_the_methods_kJ_per_mol": 74.8, "that_range_as_percent_of_ωB97M-V's_barrier": 75, "by_ωB97M-V_it_runs": "from the separate reactants to saddle 2", "its_parts_by_ωB97M-V_kJ_per_mol": {"energy_in_a_vacuum": -18.5, "the_continuum": 61.5, "zero_point_energy": 3.5, "thermal_enthalpy": -0.2, "minus_T_times_entropy": 53.1}, "the_same_rise_by_the_structures'_B3LYP-D4_kJ_per_mol": 82.6}, "rates": [{"celsius": 25, "barrier_by_ωB97M-V_kJ_per_mol": 99.3, "log10_of_the_rate_per_second_with_1_mol_per_L_of_etchant": {"ωB97M-V": -4.6, "PBE0-D3(BJ)": -1.1, "r²SCAN-D4": 3.8, "LC-ωPBE-D3(BJ)": -9.3, "CCSD(T)": -3.5, "ωB97M-V in C-PCM": -3.6}, "log10_of_the_dilute_rate_constant_from_the_separate_reactants_by_ωB97M-V_L_per_mol_s": -4.6}, {"celsius": 80, "barrier_by_ωB97M-V_kJ_per_mol": 108.9, "log10_of_the_rate_per_second_with_1_mol_per_L_of_etchant": {"ωB97M-V": -3.2, "PBE0-D3(BJ)": -0.3, "r²SCAN-D4": 3.8, "LC-ωPBE-D3(BJ)": -7.2, "CCSD(T)": -2.3, "ωB97M-V in C-PCM": -2.4}}], "another_path": {"mechanism": "oxidation in one step", "points": ["the reactants' complex", {"point": "saddle 3", "what": "Between the two ends of its descents, Si2–O5 forms, H4–O5 forms, Si2–H4 breaks and O5–Cl6 breaks.", "unstable_mode_per_cm": "474i", "that_mode_mostly_changes": ["H4–O5", "O5–Cl6"], "free_energy_at_25_C_kJ_per_mol": {"ωB97M-V": 100.2, "PBE0-D3(BJ)": 79.0, "r²SCAN-D4": 48.6, "LC-ωPBE-D3(BJ)": 128.3, "CCSD(T)": 91.3, "ωB97M-V in C-PCM": 94.1}, "energy_without_thermal_terms_by_ωB97M-V_kJ_per_mol": 41.9, "centre": "Si2", "centre's_charge": 0.51, "centre's_neighbours": [{"atoms": "Si2–H4", "group": "H, which leaves", "length_ang": 1.576, "bond_order": 0.61, "charge": -0.1}, {"atoms": "Si2–Si1", "group": "SiH₃", "length_ang": 2.348, "bond_order": 0.96, "charge": 0.33, "angle_from_the_leaving_atom": 117}, {"atoms": "Si2–Si3", "group": "SiH₃", "length_ang": 2.417, "bond_order": 0.86, "charge": 0.29, "angle_from_the_leaving_atom": 85}, {"atoms": "Si2–O5", "group": "O(Cl)", "length_ang": 1.784, "bond_order": 0.46, "charge": -0.66, "hydrogen_bonds_accepted": 2, "angle_from_the_leaving_atom": 63}, {"atoms": "Si2–H13", "group": "H", "length_ang": 1.497, "bond_order": 0.89, "charge": -0.17, "angle_from_the_leaving_atom": 129}], "other_changing_bonds": [{"atoms": "H4–O5", "length_ang": 1.771, "bond_order": 0.19}, {"atoms": "O5–Cl6", "length_ang": 1.976, "bond_order": 0.7}]}, "the products' complex"], "barrier_at_25_C_kJ_per_mol": {"ωB97M-V": 100.2, "PBE0-D3(BJ)": 79.0, "r²SCAN-D4": 48.6, "LC-ωPBE-D3(BJ)": 128.3, "CCSD(T)": 91.3, "ωB97M-V in C-PCM": 94.1}}, "net_reaction": {"about": "That bond's reaction with the neutral reagent, between separate molecules in the continuum with no explicit water, each at 1 mol/L but for water, which is pure. The path's own products may differ from these, as by taking up water. Against eight measured equilibria, ωB97M-V's net reactions are 28 kJ/mol (109%) too favourable for the four in which HF replaces a borate's OH, and 6 (47%) off on average for the rest.", "smiles": "OCl + [SiH3][SiH2][SiH3] >> Cl + O[SiH]([SiH3])[SiH3]", "free_energy_at_25_C_kJ_per_mol": {"ωB97M-V": -314.0, "PBE0-D3(BJ)": -309.5, "r²SCAN-D4": -313.4, "LC-ωPBE-D3(BJ)": -318.6, "CCSD(T)": -319.0, "ωB97M-V in C-PCM": -314.2}, "energy_without_thermal_terms_by_ωB97M-V_kJ_per_mol": -320.6}, "starts_in_the_search": 8351, "series": ["Si–H, with H or SiH₃ on the centre, in which what changes is the number of SiH₃ groups on the centre", "MH–H with two M′H₃ groups, in which what changes is the elements M and M′", "SiH(SiH₃)₂–H with each etchant"], "structures_ang": {"the separate cluster": ["Si 0.111 -1.782 0.814", "Si -0.860 0.305 0.353", "Si 0.521 1.559 -1.073", "H 0.327 -2.533 -0.451", "H 1.427 -1.596 1.481", "H -0.759 -2.597 1.703", "H -2.189 0.105 -0.289", "H -1.071 1.049 1.626", "H -0.070 2.893 -1.359", "H 0.709 0.839 -2.360", "H 1.854 1.757 -0.445"], "the reactants' complex": ["Si 1.632 -0.848 -2.024", "Si -0.089 -1.713 -0.692", "Si -2.179 -0.907 -1.374", "H 0.152 -1.440 0.749", "O -0.049 1.072 -0.184", "Cl -0.234 2.462 -1.144", "O 2.122 1.324 1.274", "O 0.585 0.724 3.541", "O -1.623 1.277 1.909", "H 2.726 -0.265 -1.203", "H 2.246 -1.920 -2.861", "H 1.130 0.192 -2.956", "H -0.087 -3.206 -0.821", "H -2.954 -0.346 -0.236", "H -3.006 -2.003 -1.960", "H -2.046 0.138 -2.421", "H 2.762 0.675 0.949", "H 1.322 1.228 0.665", "H -0.271 0.869 3.079", "H 1.240 0.886 2.825", "H -2.314 0.604 1.813", "H -1.066 1.198 1.071"], "saddle 1": ["Si -2.032 -2.225 1.034", "Si 0.292 -1.941 0.968", "Si 1.160 0.099 1.748", "H 0.538 -2.660 2.310", "O 0.078 -0.852 -0.906", "Cl -0.376 -1.820 -2.237", "O 1.983 0.854 -1.872", "O 0.470 3.249 -1.425", "O -1.592 1.310 -0.925", "H -2.535 -1.732 2.350", "H -2.810 -1.525 -0.023", "H -2.400 -3.670 0.965", "H 1.099 -2.860 0.121", "H 0.816 1.329 0.991", "H 0.679 0.298 3.146", "H 2.649 0.029 1.817", "H 1.328 0.201 -1.519", "H 1.539 1.716 -1.747", "H 0.734 3.787 -0.661", "H 0.357 3.884 -2.150", "H -0.953 2.032 -1.087", "H -1.024 0.499 -0.897"], "intermediate 1": ["Si -2.024 -2.258 1.040", "Si 0.287 -1.905 0.872", "Si 1.140 0.112 1.737", "H 0.553 -2.595 2.241", "O 0.074 -0.868 -0.885", "Cl -0.417 -1.796 -2.241", "O 1.976 0.851 -1.916", "O 0.484 3.245 -1.434", "O -1.579 1.339 -0.857", "H -2.492 -1.736 2.358", "H -2.871 -1.618 -0.004", "H -2.355 -3.714 1.033", "H 1.106 -2.864 0.076", "H 0.974 1.368 0.960", "H 0.492 0.332 3.063", "H 2.601 -0.041 2.003", "H 1.337 0.203 -1.535", "H 1.536 1.714 -1.778", "H 0.781 3.785 -0.685", "H 0.356 3.875 -2.161", "H -0.936 2.051 -1.044", "H -1.023 0.523 -0.843"], "saddle 2": ["Si 0.072 -0.149 -2.698", "Si -1.375 -0.410 -0.866", "Si -2.358 -2.508 -1.566", "H -0.838 -1.203 0.378", "O -0.609 0.578 0.414", "Cl -0.565 2.522 0.208", "O 0.366 2.638 3.391", "O 2.586 0.957 3.211", "O 2.090 0.111 0.655", "H 1.044 -1.279 -2.745", "H 0.870 1.110 -2.696", "H -0.694 -0.187 -3.977", "H -2.620 0.409 -1.015", "H -3.063 -2.441 -2.886", "H -1.345 -3.601 -1.690", "H -3.372 -3.007 -0.586", "H 0.050 2.652 2.470", "H 1.149 2.040 3.366", "H 2.513 0.177 3.782", "H 2.451 0.613 2.291", "H 1.123 0.289 0.547", "H 2.526 0.689 0.011"], "the products' complex": ["Si 2.238 2.151 0.293", "Si 0.135 1.336 0.940", "Si 0.265 0.140 2.962", "H 0.290 -2.297 -1.753", "O 1.046 -1.968 -1.219", "Cl -1.628 -2.708 -2.837", "O -0.881 0.414 -3.083", "O -2.436 -1.323 -0.155", "O -0.380 0.337 -0.293", "H 2.754 3.085 1.329", "H 2.159 2.876 -1.004", "H 3.200 1.027 0.146", "H -0.810 2.476 1.117", "H 1.258 -0.962 2.849", "H 0.685 1.043 4.067", "H -1.053 -0.456 3.314", "H -0.640 0.543 -2.143", "H -1.133 -0.533 -3.117", "H 0.699 -1.131 -0.849", "H -2.249 -1.841 -0.977", "H -2.336 -1.960 0.571", "H -1.182 -0.250 -0.157"], "saddle 3": ["Si 0.333 0.224 -2.766", "Si -1.143 0.005 -0.954", "Si -2.026 -2.171 -1.526", "H -0.601 -0.704 0.345", "O -0.421 1.058 0.294", "Cl -0.392 3.015 0.026", "O -0.748 0.959 3.097", "O 2.036 0.633 3.534", "O 2.272 0.718 0.792", "H -0.379 -0.026 -4.052", "H 1.411 -0.802 -2.662", "H 1.003 1.550 -2.876", "H -2.410 0.775 -1.159", "H -0.954 -3.210 -1.594", "H -3.006 -2.662 -0.509", "H -2.739 -2.214 -2.843", "H -0.720 0.983 2.117", "H 0.193 0.835 3.348", "H 2.252 -0.259 3.845", "H 2.203 0.611 2.559", "H 2.521 -0.138 0.411", "H 1.314 0.820 0.573"]}, "run_times": ["search by a learned potential (OrbMol-v2) plus a model of solvation, 4 runs (11 to 22 atoms): 17 to 1,467 s each on 16 vCPUs (AMD EPYC).", "convergence of saddles, with the descents to their ends, by B3LYP-D4 in C-PCM water, in PySCF, 3 runs (22 atoms): 455 to 478 s each on 8 vCPUs (AMD EPYC, Intel Xeon).", "relaxation of the lowest candidates by B3LYP-D4 in C-PCM water, in PySCF, 3 runs (22 atoms): 219 to 299 s each on 8 vCPUs (AMD EPYC).", "vibrations by B3LYP-D4 in C-PCM water, in PySCF, 6 runs (22 atoms): 456 to 662 s each on 16 vCPUs (AMD EPYC, Intel Xeon).", "relaxation of the lowest candidates by B3LYP-D4 in C-PCM water, in PySCF, 5 runs (2 to 12 atoms): 16 to 142 s each on 4 vCPUs (AMD EPYC, Intel Xeon).", "vibrations by B3LYP-D4 in C-PCM water, in PySCF, 5 runs (2 to 12 atoms): 7 to 205 s each on 4 vCPUs (AMD EPYC).", "search by a learned potential (OrbMol-v2) plus a model of solvation, 2 runs (2 to 3 atoms): 9 to 51 s each on 4 vCPUs (AMD EPYC).", "def2-TZVPD single points in PySCF, in four functionals in SMD water, and in ωB97M-V also in C-PCM and a vacuum, 11 runs (2 to 22 atoms): 9 to 748 s each on 4 vCPUs (AMD EPYC, Intel Xeon)."]}